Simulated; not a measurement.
{"formula": "Sc2Ni4Pd2B", "space_group": "P4/mmm", "property": "optical response and colour of a metal", "method": {"name": "r²SCAN", "program": "dft", "known_error": "In our tests on 21 metals, its reflectance near 633 nm missed the measured one by 4 percentage points in the median, but by 19 to 28 in copper, TiN and AuAl₂, and in an earlier test by 38 in VN."}, "notes": ["The spectrum is that of independent particles, without local fields or spin–orbit coupling. The free electrons' damping isn't calculated, but taken as 0.1 eV. The transitions between bands are smeared by 0.1 eV, and their lifetimes, which would smooth peaks and dips, are left out.", "A reflectance is a flat surface's at normal incidence, and the colour is that of its mirror reflection in daylight. They and ε are means over polarisations. The film is free-standing and has that mean ε, and the sunlight is AM1.5G. The sphere is far smaller than the wavelength, and a value for a range is a mean over photon energy.", "The lowest plasmon is taken as the first energy at which ε₁ rises through zero with an ε₂ under 2, or under 5 if that zero is sharp. The strongest peak of energy loss can lie far higher. Over 8 eV ε₁ often grazes zero, so the plasmon can be many eV wide, and another zero could have counted. Its energy hasn't been tested against measurement."], "values": {"unscreened_plasma_energy_of_free_electrons_eV": 2.76, "least_unscreened_plasma_energy_over_polarisations_eV": 1.84, "polarisation_of_plasmon_and_onset": "across c", "lowest_plasmon_eV": 13.22, "interband_onset_eV": null, "reflectance_percent": {"450 nm": 49, "550 nm": 61, "633 nm": 59, "650 nm": 59}, "permittivity_at_633_nm": {"ε1": -0.29, "ε2": 29}, "interband_ε2": {"0.5 eV": 23, "0.75 eV": 19, "1 eV": 27, "1.25 eV": 47, "1.5 eV": 44, "2 eV": 29, "3 eV": 16, "5 eV": 6.8}, "plasmonic_quality_−ε1/ε2_at_633_nm": 0.01, "colour_CIELAB": {"L*": 82, "a*": -3, "b*": 8, "C*": 9}, "sunlight_absorbed_by_an_opaque_piece_percent": 41, "daylight_through_a_10_nm_film_percent": 19, "width_of_hyperbolic_range_eV": 0.0, "absorption_of_a_small_sphere_in_water_um2_per_um3": {"400 to 700 nm": 14, "700 to 1350 nm": 2.9}, "mean_interband_ε2_from_800_to_2500_nm": 33}, "structure": {"cell": {"a": 3.927, "c": 7.504}, "sites": [["Sc", "2g", 0, 0, 0.2546], ["Ni", "2e", 0, 0.5, 0.5], ["Ni", "2h", 0.5, 0.5, 0.2459], ["Pd", "2f", 0, 0.5, 0], ["B", "1d", 0.5, 0.5, 0.5]], "relaxed_in": "r²SCAN", "starting_structure": "a calculated one, made by putting other elements into a structure from the Materials Project or the Crystallography Open Database and relaxing it with the learned potential PET-OMat"}, "ground_state": {"method": "r²SCAN", "program": "dft", "energy_above_hull_meV_per_atom": 29, "magnetic_order": "none"}, "notes_on_the_results": {"notes": ["The free electrons' plasma energy is 2.76 eV (3.1 across c and 1.8 along c). The plasmon is given for light polarised across c, where the crystal conducts best. That polarisation's ε₁ first rises through zero at 0.54 eV, but with an ε₂ of 30 that is too damped to count as a plasmon. The lowest zero that is sharp, or has little loss, is the plasmon at 13.22 eV.", "Up to 8 eV, the mean ε₂ of the transitions between bands has a local peak of 54 at 1.4 eV. For light polarised across c, the ε₂ of the transitions between bands is already over 1 at 0.3 eV, the lowest energy that is looked at, so no onset is given. A clear window, in which it stays under 1 just above the plasmon, is looked for only where the plasmon lies under 5 eV.", "At 633 nm, by axis, ε is 1.4 + 25i across c and −3.6 + 36i along c. Depending on the polarisation, it reflects 56% across c and 64% along c, a contrast of 8 points.", "The absorption of a small sphere of it in water has no strong, clear peak between 0.5 and 5 eV, but rises to 77 μm² per μm³ by 5 eV. The sphere's plasmon needs ε₁ near −3.5 and a small ε₂.", "From 1.79 eV to 2.09 eV, ε₁ is negative for one polarisation and positive for another, and that is the widest of several such stretches. But to count as hyperbolic it has to be larger in size than ε₂ in both, and no such range is 0.05 eV wide. Within that stretch it comes nearest at 1.92 eV, where ε is 1.5 + 25i across c and −2.6 + 36i along c."]}, "run_times": {"this_property": ["r²SCAN single point with independent-particle optics (9 atoms, 512 k-points, 146 bands, k·p interpolation between the k-points): 1.8 min on 4 vCPUs (AMD EPYC)."]}}